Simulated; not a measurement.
{"material": "amorphous Si₆₇Al₃₃ oxynitride with 39% N", "nominal_atomic_percent": {"Al": 13.01, "N": 23.62, "O": 36.94, "Si": 26.42}, "how_its_cells_were_made": "The learned potential PET-MAD-S 1.6 cooled 6 melts of about 100 atoms (starting temperature 3700 to 4200 K) at 82 to 91 K/ps, with its pressure corrected to DFT's, to 45% of their starting temperature, and then to 300 K in a few ps. VASP, in r²SCAN+rVV10 without spin, then relaxed each glass's atoms and volume at 0 K. Springs kept the hot anions from pairing. So fast a quench leaves more disorder than a real glass has, and the composition may really crystallise or unmix.", "cell": "Number 5 of 6. One cell's values scatter about the glass's.", "atoms_in_the_cell": {"Al": 13, "N": 23, "O": 37, "Si": 26}, "structure": {"method": "A learned potential's quench, last relaxed in r²SCAN+rVV10 by our DFT code.", "cubic_cell_side_angstrom": 10.438, "positions_angstrom": {"Al": [[6.67, 9.83, 3.11], [8.97, 3.31, 8.7], [4.95, 2.52, 10.4], [2.51, 0.67, 1.0], [9.89, 10.07, 2.24], [2.71, 0.96, 6.16], [9.46, 3.91, 0.91], [1.7, 2.87, 10.22], [8.21, 5.28, 3.54], [8.81, 3.82, 6.11], [10.26, 7.97, 10.19], [4.76, 7.82, 2.13], [4.33, 6.73, 6.54]], "N": [[7.53, 9.53, 8.38], [7.1, 0.05, 5.19], [3.06, 7.72, 5.59], [2.13, 3.67, 8.67], [6.54, 4.46, 3.5], [0.22, 7.69, 6.34], [5.41, 8.78, 4.15], [6.48, 1.41, 10.28], [9.02, 0.59, 0.95], [5.69, 8.05, 6.82], [3.17, 8.44, 2.84], [5.83, 2.91, 5.81], [1.83, 6.2, 1.84], [8.62, 7.4, 0.4], [1.19, 0.94, 10.09], [4.96, 3.49, 8.73], [10.3, 9.47, 9.0], [2.11, 9.97, 4.92], [2.13, 2.81, 6.02], [8.92, 5.35, 5.18], [10.0, 0.47, 3.93], [3.96, 7.46, 0.46], [8.78, 1.26, 8.68]], "O": [[9.17, 6.31, 7.57], [6.32, 8.57, 1.69], [4.42, 0.6, 5.86], [8.12, 3.01, 1.49], [6.79, 6.8, 8.96], [3.85, 10.1, 0.69], [1.32, 0.17, 2.22], [1.24, 5.37, 6.89], [5.22, 9.07, 9.21], [8.63, 2.27, 5.39], [0.95, 3.73, 1.25], [6.71, 5.56, 0.84], [0.51, 8.5, 1.35], [1.86, 0.48, 7.54], [5.18, 5.46, 5.7], [10.08, 2.81, 10.01], [3.78, 5.93, 7.99], [9.5, 10.33, 6.45], [8.4, 9.17, 2.71], [3.95, 3.77, 4.07], [9.69, 5.02, 2.37], [0.7, 6.81, 9.2], [4.58, 5.88, 2.22], [8.01, 7.97, 5.51], [2.24, 1.88, 3.65], [5.32, 3.42, 1.36], [6.3, 1.39, 7.59], [8.7, 4.8, 9.86], [7.72, 6.8, 2.97], [3.43, 4.83, 0.0], [2.53, 9.02, 9.17], [7.61, 3.72, 7.6], [3.23, 2.19, 0.47], [1.38, 4.37, 3.86], [10.13, 3.46, 7.33], [0.78, 7.87, 3.83], [6.71, 0.98, 2.51]], "Si": [[5.4, 4.21, 4.73], [9.09, 6.84, 5.98], [1.35, 3.77, 7.2], [7.54, 1.52, 1.25], [1.45, 8.24, 5.32], [2.46, 3.29, 4.44], [3.88, 8.88, 10.08], [3.66, 8.83, 4.42], [1.63, 7.82, 2.43], [6.53, 8.69, 5.52], [1.25, 0.57, 3.81], [6.34, 8.26, 8.36], [9.11, 10.07, 7.97], [0.39, 6.55, 7.65], [9.9, 1.07, 10.07], [7.71, 6.14, 10.13], [7.11, 0.69, 8.93], [0.92, 4.89, 2.42], [3.6, 4.57, 8.81], [8.85, 0.7, 5.18], [1.45, 10.17, 8.86], [6.05, 3.16, 7.5], [5.85, 4.75, 1.98], [3.35, 6.05, 1.01], [5.91, 1.19, 5.88], [7.85, 7.87, 1.83]]}}, "density": {"method": "The volume that VASP's r²SCAN+rVV10 gave after the learned potential's quench.", "known_error": "It was 4% from the measured density (root mean square) in 45 oxide glasses and dense films.", "g_per_cm3": 2.91}, "thermal_conductivity": {"method": "Calculated by the harmonic theory of Allen and Feldman, in r²SCAN+rVV10 without spin, by our plane-wave PAW DFT code. That relaxed the cell's atoms again at its volume, to 0.003 eV/Å, and found its force constants by perturbation theory, at 500 eV and Γ. They were interpolated to 4×4×4 wavevectors, with the long-ranged forces of the Born charges. A mode's diffusivity sums its couplings to the others by the heat flux, and we gave that sum's delta function a Gaussian's standard deviation of 1.6 meV, which is four spacings of the lower half of the modes. The modes have Bose–Einstein statistics, and the structure is frozen at every temperature. Anharmonicity, the long free paths of sound waves, any electrons' heat and a film's interfaces are left out.", "known_error": "It usually reads low, and it failed its check on films. For about 55 bulk oxide glasses at room temperature, it gave a median 0.8 of the measured value, and 0.65 to 1.1 for eight in ten. About a quarter of those were measured as diffusivities, which we multiplied by our own heat capacities. For 19 oxide and nitride films the median was 0.8 too, but that range was 0.5 to 1.6, and it predicted the changes between one laboratory's films no better than assuming none. In–Zn and In–Ga–Zn oxides read 0.45 to 0.75, and no oxide of Hf or Zr could be checked. Other temperatures are nearly unchecked, and the cold values can be much lower still, as Si₃N₄'s was at 100 K.", "cautions": ["Some of these results are doubtful; see the notes after them."], "at_300_k_w_per_m_k": 1.26, "along_x_y_and_z_at_300_k_w_per_m_k": [1.35, 1.15, 1.29], "by_temperature_w_per_m_k": {"100 K": 0.511, "150 K": 0.791, "200 K": 0.999, "250 K": 1.15, "300 K": 1.26, "400 K": 1.41, "500 K": 1.51, "600 K": 1.56}, "notes_on_the_results": {"cautions": ["In this cell, halving or doubling the Gaussian changes the value at 100 K by 10%."]}}, "dielectric_response": {"method": "Perturbation theory in r²SCAN+rVV10 by our DFT code, on a shifted 2×2×2 mesh, with the ions' part from the harmonic modes at Γ. One soft mode can dominate that part in a cell.", "known_error": "These weren't themselves checked against measurements. In 356 oxide cells both constants were a median 2% above those of a method in VASP, whose static constant erred by about 25% against measured oxides. That one was 1.6 to 1.8 times too high for five of nine films with much La or Zr, and only 0.4 to 0.6 of the four highest measured constants, those of Nb₂O₅, SrTa₂O₆, LaLuO₃ and a bismuth borate.", "electronic_dielectric_constant": 3.12, "static_dielectric_constant": 7.43, "mean_born_charges_e": {"Al": 2.85, "N": -2.19, "O": -1.9, "Si": 3.21}}, "run_times": ["r²SCAN+rVV10 relaxation, perturbation theory with a field and Allen–Feldman sums in our DFT code (99 atoms): 366 s on 16 vCPUs (AMD EPYC)."]}